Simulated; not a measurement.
{"formula": "CoSn3(PO4)4", "space_group": "Pm", "property": "electric field gradients and quadrupole couplings", "method": {"name": "r²SCAN+U (U = 2.3 eV on Co)", "program": "dft", "known_error": "In our tests on 74 crystals, none a known magnet or with a U, 83 quadrupole couplings lay typically 10% from the measured ones, but small ones can be far off, and in four salts with nearly degenerate d orbitals Fe's Mössbauer splittings were mostly 1.6 to 3 times too large."}, "notes": ["The gradients are for atoms at rest. Vzz is the tensor's principal value of largest size. A coupling is the size of eQVzz/h, for the isotope's tabulated quadrupole moment Q (Stone, IAEA, INDC(NDS)-0833, 2021). A site's number counts its element's sites in the structure's order.", "Spin–orbit coupling is left out, which can move the gradients at and beside Sn. In our tests it moved some heavy elements' by next to nothing, and Bi's in Bi₂Se₃ by over half.", "The gradients are those of the magnetic state, whose order, uneven filling of the orbitals or slight distortion can give a site a gradient or an asymmetry that the structure's symmetry forbids. Where it makes a site's atoms differ, the largest is given. An NQR line leaves out the hyperfine field of that order, which would split it.", "The remaining notes are on the crystal's structure and ground state.", "In our tests on oxides, the gap in r²SCAN with a U missed measured ones by 0.5 eV on average, and was about as often too wide as too narrow.", "r²SCAN+U can choose the wrong magnetic order, or give one to a crystal that really has none."], "caution": "Some of these results are doubtful; see the notes after them.", "structure": {"cell": {"a": 4.999, "b": 6.038, "c": 10.146, "beta": 89.97}, "sites": [["Co", "1a", 0.0371, 0, -0.0019], ["Sn", "1a", 0.3701, 0, 0.4882], ["Sn", "1b", 0.5318, 0.5, 0.0586], ["Sn", "1b", 0.8734, 0.5, 0.5595], ["P", "1a", 0.5638, 0, 0.1834], ["P", "1a", 0.7811, 0, 0.6816], ["P", "1b", 0.0988, 0.5, 0.8825], ["P", "1b", 0.3521, 0.5, 0.3494], ["O", "1a", 0.0559, 0, 0.613], ["O", "1a", 0.2672, 0, 0.1623], ["O", "1a", 0.6305, 0, 0.3329], ["O", "1a", 0.8108, 0, 0.8279], ["O", "1b", 0.156, 0.5, 0.7387], ["O", "1b", 0.2609, 0.5, 0.2048], ["O", "1b", 0.6508, 0.5, 0.3572], ["O", "1b", 0.7947, 0.5, 0.9092], ["O", "2c", 0.24, 0.3016, 0.9553], ["O", "2c", 0.2209, 0.296, 0.4199], ["O", "2c", 0.6055, 0.1929, 0.6214], ["O", "2c", 0.7092, 0.2011, 0.1152]], "relaxed_in": "r²SCAN+U (U = 2.3 eV on Co)", "starting_structure": "a calculated one from the Materials Project"}, "values": {"sites": {"Co": {"Vzz_1e21_V_per_m2": 8.68, "asymmetry": 0.34, "Vzz_axis": "at 79° to its shortest bond (to O)", "isotope": "59Co", "quadrupole_coupling_size_MHz": 88.1, "highest_NQR_line_MHz": 18.7}, "Sn1": {"Vzz_1e21_V_per_m2": 7.87, "asymmetry": 0.02}, "Sn2": {"Vzz_1e21_V_per_m2": 11.7, "asymmetry": 0.83}, "Sn3": {"Vzz_1e21_V_per_m2": -8.52, "asymmetry": 0.37}, "P1": {"Vzz_1e21_V_per_m2": -2.48, "asymmetry": 0.38}, "P2": {"Vzz_1e21_V_per_m2": -4.1, "asymmetry": 0.21}, "P3": {"Vzz_1e21_V_per_m2": -4.13, "asymmetry": 0.18}, "P4": {"Vzz_1e21_V_per_m2": -2.76, "asymmetry": 0.6}, "O1": {"Vzz_1e21_V_per_m2": 13.6, "asymmetry": 0.12, "isotope": "17O", "quadrupole_coupling_size_MHz": 8.41, "highest_NQR_line_MHz": 2.52}, "O2": {"Vzz_1e21_V_per_m2": 9.26, "asymmetry": 0.25, "isotope": "17O", "quadrupole_coupling_size_MHz": 5.73, "highest_NQR_line_MHz": 1.7}, "O3": {"Vzz_1e21_V_per_m2": 12.1, "asymmetry": 0.45, "isotope": "17O", "quadrupole_coupling_size_MHz": 7.49, "highest_NQR_line_MHz": 2.17}, "O4": {"Vzz_1e21_V_per_m2": 10.5, "asymmetry": 0.07, "isotope": "17O", "quadrupole_coupling_size_MHz": 6.5, "highest_NQR_line_MHz": 1.95}, "O5": {"Vzz_1e21_V_per_m2": 8.04, "asymmetry": 0.11, "isotope": "17O", "quadrupole_coupling_size_MHz": 4.98, "highest_NQR_line_MHz": 1.49}, "O6": {"Vzz_1e21_V_per_m2": 10.2, "asymmetry": 0.69, "isotope": "17O", "quadrupole_coupling_size_MHz": 6.3, "highest_NQR_line_MHz": 1.75}, "O7": {"Vzz_1e21_V_per_m2": 7.45, "asymmetry": 0.43, "isotope": "17O", "quadrupole_coupling_size_MHz": 4.61, "highest_NQR_line_MHz": 1.34}, "O8": {"Vzz_1e21_V_per_m2": 12.4, "asymmetry": 0.32, "isotope": "17O", "quadrupole_coupling_size_MHz": 7.67, "highest_NQR_line_MHz": 2.26}, "O9": {"Vzz_1e21_V_per_m2": -9.55, "asymmetry": 0.58, "isotope": "17O", "quadrupole_coupling_size_MHz": 5.91, "highest_NQR_line_MHz": 1.68}, "O10": {"Vzz_1e21_V_per_m2": 11.4, "asymmetry": 0.49, "isotope": "17O", "quadrupole_coupling_size_MHz": 7.04, "highest_NQR_line_MHz": 2.03}, "O11": {"Vzz_1e21_V_per_m2": 8.59, "asymmetry": 0.77, "isotope": "17O", "quadrupole_coupling_size_MHz": 5.32, "highest_NQR_line_MHz": 1.46}, "O12": {"Vzz_1e21_V_per_m2": 10.6, "asymmetry": 0.83, "isotope": "17O", "quadrupole_coupling_size_MHz": 6.53, "highest_NQR_line_MHz": 1.78}}}, "ground_state": {"method": "r²SCAN+U", "program": "dft", "energy_above_hull_meV_per_atom": 108, "magnetic_order": "antiferromagnetic"}, "notes_on_the_results": {"notes": ["By Löwdin's projections, Co's d orbitals hold 7.17 electrons, and dxy + dx²−y² − (dxz + dyz)/2 − dz² is +0.16, with z along the axis of Vzz. These counts move charge from anions to cations, so they compare only between sites with like neighbours, and to about 0.03 electron. A positive imbalance makes Vzz more positive, but uneven p orbitals, which aren't counted, often outweigh it.", "Where the asymmetry is near 1, Vzz's sign and axis say little.", "The remaining notes are on the crystal's structure and ground state.", "The electrons with a U may settle in several states, and this is the lowest that a search found in this cell."]}, "run_times": {"this_property": ["r²SCAN+U single point with electric field gradients (48 atoms, 64 k-points, spin-polarised): 67 s on 16 vCPUs (AMD EPYC).", "r²SCAN+U single point (48 atoms, 64 k-points, spin-polarised): 97 s on 16 vCPUs (AMD EPYC).", "Together these used 44 vCPU-minutes."]}}